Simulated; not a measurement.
{"material": "amorphous SiO₂/largely crystalline HfO₂ with an oxide layer of 75% Zr and 25% Lu", "family": "dipole layers between amorphous silica and largely crystalline hafnia", "design": {"dopant": "Zr", "codopant": "Lu", "share": 25}, "added_cations_1e14_per_cm2": {"Lu": 1.81, "Zr": 5.44}, "method": "Learned potentials made this structure. NEP89 quenched the two films, and PET-MAD relaxed them, and then, with every mass set to 25 u, melted the middle of the stack at 5000 K, held it at 3200 K for 4.5 ps, cooled it to 1400 K in 9 ps and then to 100 K, and relaxed it. r²SCAN at 500 eV (PAW, Γ point, dipole correction) then relaxed it for up to 12 steps, towards 0.12 eV/Å. Atoms tagged 0 stayed where the potentials put them, and those tagged 2 moved as one body. The undoped stacks' and crystalline oxides' values were calculated beforehand in the DFT code, with the same PAW files. A threshold shift is the vacuum step of a blank, which is the same stack with a layer of HfO₂, less this stack's.", "check_against_measurements": "This method missed its check: for six elements, differences between mean shifts were 0.32 V off, where 0.25 was allowed and predicting no change gives 0.44. That supports a large change's direction, and not its size. The other quantities are unchecked. No measured shift was compared for Lu. No measured shift was compared for Zr.", "limits": "There is no silicon channel, gate metal or fixed charge, and the layer was put at the interface by hand. The potentials have no explicit long-range electrostatics. PET-MAD's energies favour large dipoles more than r²SCAN's do, so it probably exaggerates differences between layers. The slab's free faces can set its gap. The melt's height is fixed by an assumed volume for each oxide, which the added thickness mostly repeats.", "note": "This is one small glass. Its step scatters from glass to glass by 0.6 to 1.2 V, depending on the layer, so only the mean of many is a prediction. A state's shares are as the DFT code divides it among the atoms, and another division would give other shares.", "zero_of_the_shifts": "The blank only adds HfO₂ to HfO₂, which should shift nothing, yet its vacuum step lies 0.26 ± 0.05 V from that of the stack with no layer, for an unknown cause. So the zero of these shifts is unsure by about that much, and those from the blank were mostly more negative than the measured ones. This layer's mean shift is negative from the blank and positive from the stack with no layer, so the calculation doesn't show which way it moves a threshold.", "threshold_shift_of_all_cells_V": {"mean": -0.093, "standard_error": 0.061, "cells": 127, "mean_from_the_stack_with_no_layer": 0.165}, "r2SCAN": {"vacuum_step_hafnia_less_silica_eV": -1.741, "slab_gap_eV": 4.352, "highest_filled_state_shares": {"O": 0.82, "Si": 0.01, "Hf": 0.02, "Zr": 0.0, "Lu": 0.14}, "lowest_empty_state_shares": {"O": 0.4, "Si": 0.0, "Hf": 0.6, "Zr": 0.0, "Lu": 0.0}, "threshold_shift_V": 0.197, "largest_force_left_eV_per_angstrom": 0.077, "dopants": {"Lu": {"effective_coordination_number": 5.2, "oxygen_bond_angstrom": 2.193, "share_of_its_oxygens_on_Si": 0.36, "share_of_its_oxygens_on_Hf": 0.55}, "Zr": {"effective_coordination_number": 4.99, "oxygen_bond_angstrom": 2.061, "share_of_its_oxygens_on_Si": 0.5, "share_of_its_oxygens_on_Hf": 0.32}}, "Si_O_Si_bridges": 41, "oxygens_on_one_Si": 14, "O_O_bonds": 0}, "structure_from_the_learned_potentials": {"cell_angstrom": [10.5, 10.5, 29.0], "elements": "O Si Si Si O O O Si O O O O O O O Si O O Si Si O O Si O O Si O O Si O Si O Si O Si O O O Si O O O O O Si Si O O O Si O O O O Si O O Si O O O O O Si O Si O Si Si Si O O O O O Hf O Hf O O Hf Hf Hf Hf Hf O O O Hf O O O O Hf O Hf O O O O O O O O O O O O O Hf O Hf Hf O Hf Hf O O O O Hf Hf O O O Hf O O Hf O Hf Hf Hf O O O Hf O O O O Hf O O O Zr Zr O Lu O O O O O Zr O O O Zr Zr O O O Lu O O Zr", "tags": "11101010011010101100010010001110100001111110111101101010100001010011101011112111111121212122222122121222122212212221111121112221112222112212212111111111111111111111111", "positions_angstrom": [[2.901, 0.024, 14.535], [5.995, 9.692, 10.241], [5.816, 7.143, 11.981], [6.634, 8.382, 7.464], [5.726, 3.018, 10.599], [3.826, 2.789, 8.779], [9.324, 4.207, 14.638], [9.465, 2.589, 8.232], [0.504, 2.255, 7.768], [1.79, 10.11, 12.208], [4.783, 6.927, 13.199], [0.215, 10.23, 7.725], [7.013, 10.336, 11.321], [9.564, 5.928, 6.044], [4.984, 0.481, 9.89], [0.152, 10.073, 6.09], [2.351, 4.465, 12.14], [7.923, 4.264, 11.03], [8.408, 1.641, 5.795], [4.251, 2.934, 7.239], [5.741, 6.997, 7.466], [4.111, 3.126, 13.65], [5.97, 5.375, 7.387], [7.142, 5.053, 6.323], [9.334, 7.239, 10.839], [5.689, 0.572, 6.057], [8.088, 7.968, 6.92], [10.138, 7.206, 8.355], [9.078, 3.147, 11.224], [0.264, 6.137, 12.89], [6.449, 4.475, 10.406], [8.391, 1.663, 7.43], [2.928, 3.016, 12.558], [6.766, 9.087, 8.906], [2.854, 0.858, 6.102], [1.548, 0.157, 5.43], [4.211, 0.313, 5.387], [3.408, 2.142, 11.283], [0.121, 7.232, 9.885], [7.116, 3.155, 17.883], [5.78, 5.742, 11.143], [1.044, 0.678, 9.957], [1.737, 2.068, 13.249], [4.683, 4.481, 6.94], [0.718, 9.934, 10.99], [3.148, 9.461, 15.778], [2.976, 3.09, 18.052], [9.222, 2.348, 9.81], [3.076, 2.492, 6.178], [5.303, 2.674, 14.674], [1.048, 5.96, 10.338], [6.43, 4.784, 8.822], [1.007, 8.576, 10.164], [9.149, 4.119, 7.835], [4.544, 6.899, 14.807], [2.651, 0.53, 7.713], [5.339, 8.388, 11.0], [9.586, 7.378, 6.821], [9.504, 0.503, 5.396], [8.792, 3.213, 5.396], [6.974, 1.133, 5.206], [1.718, 9.252, 16.542], [6.045, 9.573, 6.551], [4.508, 2.051, 10.094], [5.433, 1.809, 7.093], [8.686, 4.574, 6.341], [8.81, 2.156, 12.49], [1.702, 0.435, 13.577], [0.914, 5.156, 11.749], [1.196, 0.878, 8.347], [6.41, 3.854, 14.863], [10.424, 8.464, 5.924], [8.372, 2.841, 20.125], [5.014, 2.849, 19.718], [1.374, 5.394, 19.538], [8.277, 7.104, 18.078], [10.202, 1.427, 21.979], [3.266, 4.236, 19.66], [4.981, 8.097, 20.213], [3.425, 5.581, 18.021], [4.824, 1.465, 17.999], [10.21, 4.243, 19.777], [10.178, 9.401, 19.612], [6.685, 9.593, 19.679], [6.702, 5.206, 23.367], [6.623, 5.708, 18.033], [4.953, 9.158, 23.732], [1.51, 2.848, 20.146], [4.953, 7.79, 22.261], [1.293, 5.844, 16.627], [3.197, 3.956, 21.781], [6.701, 6.674, 21.973], [10.205, 3.956, 21.784], [10.201, 5.205, 23.37], [3.199, 1.427, 21.976], [8.51, 1.614, 18.305], [4.948, 3.909, 23.732], [1.454, 9.155, 23.733], [5.835, 7.356, 15.659], [10.2, 6.675, 21.977], [3.068, 0.576, 18.239], [1.453, 3.908, 23.744], [1.45, 1.098, 23.794], [8.451, 1.101, 23.793], [8.464, 0.144, 19.783], [8.448, 6.353, 23.791], [6.708, 3.954, 21.784], [4.952, 1.099, 23.786], [5.007, 5.377, 20.021], [4.952, 2.54, 22.26], [6.709, 9.203, 21.778], [1.347, 1.652, 18.389], [1.451, 7.79, 22.258], [1.45, 6.351, 23.791], [8.452, 7.792, 22.259], [1.682, 6.995, 18.278], [4.96, 0.133, 19.744], [6.711, 0.529, 17.863], [10.158, 2.968, 18.293], [1.499, 8.101, 20.118], [10.201, 10.452, 23.364], [3.156, 9.58, 19.704], [1.314, 0.11, 19.872], [6.441, 8.272, 18.165], [3.203, 6.676, 21.977], [6.704, 10.455, 23.363], [10.204, 9.204, 21.777], [8.053, 9.724, 14.272], [6.776, 4.268, 19.586], [8.635, 5.408, 19.499], [1.451, 2.542, 22.268], [8.453, 2.544, 22.266], [3.2, 10.451, 23.363], [8.456, 3.91, 23.742], [8.396, 8.102, 20.014], [3.355, 8.135, 18.275], [3.2, 5.204, 23.368], [6.705, 1.426, 21.973], [10.177, 0.325, 17.906], [4.953, 6.352, 23.794], [8.455, 9.158, 23.734], [4.991, 6.847, 18.592], [3.201, 9.203, 21.776], [1.344, 2.283, 16.356], [7.28, 7.448, 12.617], [9.17, 7.983, 12.674], [10.499, 5.841, 15.029], [1.357, 4.233, 14.736], [6.564, 9.292, 16.033], [10.035, 7.79, 14.586], [4.535, 10.036, 16.454], [0.27, 0.454, 14.385], [3.381, 7.999, 15.096], [9.798, 9.773, 11.805], [7.607, 0.629, 12.996], [8.423, 8.736, 16.874], [6.079, 1.36, 14.087], [10.47, 3.863, 11.553], [7.878, 4.06, 16.132], [2.742, 4.257, 16.26], [10.33, 7.843, 18.198], [4.59, 2.507, 16.148], [8.931, 5.817, 16.555], [10.172, 9.472, 15.958], [8.855, 2.179, 16.131], [3.972, 5.453, 15.304], [0.087, 2.557, 14.883]]}, "structure_after_r2SCAN": {"cell_angstrom": [10.5, 10.5, 29.0], "elements": "O Si Si Si O O O Si O O O O O O O Si O O Si Si O O Si O O Si O O Si O Si O Si O Si O O O Si O O O O O Si Si O O O Si O O O O Si O O Si O O O O O Si O Si O Si Si Si O O O O O Hf O Hf O O Hf Hf Hf Hf Hf O O O Hf O O O O Hf O Hf O O O O O O O O O O O O O Hf O Hf Hf O Hf Hf O O O O Hf Hf O O O Hf O O Hf O Hf Hf Hf O O O Hf O O O O Hf O O O Zr Zr O Lu O O O O O Zr O O O Zr Zr O O O Lu O O Zr", "tags": "11101010011010101100010010001110100001111110111101101010100001010011101011112111111121212122222122121222122212212221111121112221112222112212212111111111111111111111111", "positions_angstrom": [[2.878, 0.108, 14.445], [5.98, 9.731, 10.177], [5.779, 7.19, 11.853], [6.634, 8.382, 7.464], [5.778, 3.008, 10.577], [3.826, 2.789, 8.779], [9.396, 4.444, 14.392], [9.465, 2.589, 8.232], [0.504, 2.255, 7.768], [1.751, 10.137, 12.166], [4.718, 7.066, 13.043], [0.215, 10.23, 7.725], [7.015, 10.409, 11.215], [9.564, 5.928, 6.044], [5.002, 0.492, 9.764], [0.152, 10.073, 6.09], [2.539, 4.463, 11.853], [7.944, 4.328, 11.031], [8.408, 1.641, 5.795], [4.251, 2.934, 7.239], [5.741, 6.997, 7.466], [4.185, 3.212, 13.521], [5.97, 5.375, 7.387], [7.142, 5.053, 6.323], [9.445, 7.343, 10.876], [5.689, 0.572, 6.057], [8.088, 7.968, 6.92], [10.138, 7.206, 8.355], [9.192, 3.307, 11.167], [0.655, 6.229, 12.754], [6.465, 4.489, 10.398], [8.391, 1.663, 7.43], [3.027, 3.042, 12.418], [6.766, 9.087, 8.906], [2.854, 0.858, 6.102], [1.548, 0.157, 5.43], [4.211, 0.313, 5.387], [3.501, 2.036, 11.255], [0.183, 7.335, 9.854], [7.181, 3.363, 17.63], [5.749, 5.75, 11.094], [1.07, 0.805, 9.952], [1.787, 2.163, 13.106], [4.683, 4.481, 6.94], [0.696, 10.055, 10.933], [3.256, 9.542, 15.634], [3.121, 3.388, 17.786], [9.218, 2.39, 9.818], [3.076, 2.492, 6.178], [5.455, 2.835, 14.476], [1.22, 6.123, 10.194], [6.43, 4.784, 8.822], [0.991, 8.729, 10.073], [9.149, 4.119, 7.835], [4.596, 7.022, 14.646], [2.651, 0.53, 7.713], [5.295, 8.444, 10.907], [9.586, 7.378, 6.821], [9.504, 0.503, 5.396], [8.792, 3.213, 5.396], [6.974, 1.133, 5.206], [1.868, 9.284, 16.502], [6.045, 9.573, 6.551], [4.563, 2.044, 10.042], [5.433, 1.809, 7.093], [8.686, 4.574, 6.341], [9.058, 2.351, 12.49], [1.704, 0.547, 13.475], [1.141, 5.263, 11.566], [1.196, 0.878, 8.347], [6.525, 4.06, 14.585], [10.424, 8.464, 5.924], [8.541, 3.131, 19.818], [5.16, 3.138, 19.498], [1.517, 5.712, 19.201], [8.443, 7.348, 17.776], [10.381, 1.751, 21.66], [3.382, 4.584, 19.359], [5.203, 8.375, 19.905], [3.56, 5.897, 17.72], [5.057, 1.8, 17.839], [10.39, 4.542, 19.457], [10.349, 9.682, 19.31], [6.866, 9.848, 19.368], [6.881, 5.53, 23.049], [6.796, 5.915, 17.687], [5.132, 9.482, 23.414], [1.67, 3.167, 19.845], [5.132, 8.114, 21.943], [1.418, 6.065, 16.338], [3.376, 4.279, 21.463], [6.88, 6.997, 21.654], [10.384, 4.279, 21.466], [10.38, 5.528, 23.052], [3.378, 1.75, 21.658], [8.665, 1.884, 18.023], [5.128, 4.232, 23.414], [1.633, 9.478, 23.415], [5.885, 7.534, 15.468], [10.38, 6.998, 21.659], [3.276, 0.886, 17.956], [1.632, 4.231, 23.426], [1.63, 1.421, 23.476], [8.63, 1.425, 23.474], [8.645, 0.423, 19.496], [8.627, 6.676, 23.473], [6.888, 4.277, 21.466], [5.132, 1.423, 23.468], [5.177, 5.662, 19.701], [5.131, 2.864, 21.942], [6.888, 9.527, 21.46], [1.524, 1.924, 18.098], [1.63, 8.113, 21.94], [1.629, 6.675, 23.473], [8.631, 8.115, 21.941], [1.874, 7.352, 17.893], [5.151, 0.415, 19.49], [6.877, 0.747, 17.588], [10.323, 3.235, 18.0], [1.673, 8.406, 19.773], [10.38, 10.775, 23.046], [3.339, 9.888, 19.396], [1.483, 0.406, 19.569], [6.626, 8.502, 17.872], [3.382, 6.999, 21.658], [6.883, 10.778, 23.045], [10.383, 9.527, 21.459], [8.05, 9.808, 13.94], [6.944, 4.551, 19.293], [8.787, 5.684, 19.199], [1.63, 2.866, 21.95], [8.632, 2.868, 21.947], [3.38, 10.774, 23.045], [8.636, 4.233, 23.424], [8.572, 8.39, 19.716], [3.594, 8.415, 18.024], [3.379, 5.527, 23.05], [6.884, 1.749, 21.655], [10.336, 0.571, 17.604], [5.132, 6.675, 23.476], [8.634, 9.481, 23.416], [5.173, 7.104, 18.268], [3.38, 9.526, 21.458], [1.473, 2.472, 16.086], [7.236, 7.49, 12.49], [9.037, 8.266, 12.584], [10.64, 6.03, 14.725], [1.435, 4.37, 14.487], [6.653, 9.512, 15.762], [10.111, 7.993, 14.314], [4.654, 10.12, 16.186], [0.269, 0.611, 14.265], [3.386, 8.054, 14.986], [9.731, 10.016, 11.664], [7.752, 0.817, 12.757], [8.54, 8.966, 16.55], [6.251, 1.538, 13.879], [10.574, 4.068, 11.334], [7.944, 4.359, 15.892], [2.791, 4.462, 16.005], [10.458, 8.108, 17.888], [4.824, 2.635, 15.96], [9.063, 6.076, 16.268], [10.354, 9.597, 15.811], [8.935, 2.459, 15.912], [4.127, 5.538, 15.091], [0.116, 2.757, 14.646]]}, "run_times": ["melt and quench of 2 cells with the learned potential PET-MAD, 64 runs (167 atoms): 2,313 to 8,141 s each on 4 vCPUs (AMD EPYC, Intel Xeon).", "r²SCAN relaxation, 128 runs (167 atoms): 123 to 738 s each on 16 vCPUs (AMD EPYC, Intel Xeon).", "HSE06 single point, 4 runs (167 atoms): 659 to 696 s each on 16 vCPUs (AMD EPYC)."]}